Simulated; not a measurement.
{"formula": "CuZn(SO4)2", "space_group": "P2_1/c", "property": "altermagnetism and spin splitting", "method": {"name": "r²SCAN+U (U = 3 eV on Cu)", "program": "dft", "known_error": "Its classing of a given order agreed with a second analysis for all 137 antiferromagnets in our tests, and r²SCAN overstated the largest splitting by 40% in the one metal that we set against photoemission (Yang et al., arXiv:2405.12575)."}, "notes": ["These values belong to the calculated collinear order, which may well not be the real one, and another order would have others.", "A mean splitting is over a k-mesh with points where symmetry allows no splitting, which in our tests made it typically 5% too low, and can hide most of a small one.", "The remaining notes are on the crystal's structure and ground state.", "In our tests on ten oxides and oxychlorides of divalent Cu, the gap in r²SCAN with a U missed measured ones by 0.4 eV on average, and was from 1.0 too narrow to 0.4 too wide.", "r²SCAN+U can choose the wrong magnetic order, or give one to a crystal that really has none."], "caution": "Some of these results are doubtful; see the notes after them.", "structure": {"cell": {"a": 4.83, "b": 8.475, "c": 7.956, "beta": 122.32}, "sites": [["Cu", "2a", 0, 0, 0], ["Zn", "2d", 0.5, 0, 0.5], ["S", "4e", 0.1894, 0.1822, 0.7275], ["O", "4e", 0.1226, 0.6357, 0.9492], ["O", "4e", 0.1855, 0.1392, 0.2407], ["O", "4e", 0.2373, 0.1223, 0.915], ["O", "4e", 0.4684, 0.1319, 0.7144]], "relaxed_in": "r²SCAN+U (U = 3 eV on Cu)", "starting_structure": "a guess, made by putting other elements into another crystal's structure, and relaxing or resizing it with learned potentials"}, "values": {"is_altermagnet": true, "largest_spin_moment_within_a_sphere_μB": 0.75, "wave_type": "d", "mean_splitting_in_the_top_1_eV_of_filled_states_eV": 0.017, "mean_splitting_in_the_bottom_1_eV_of_empty_states_eV": 0.001, "largest_splitting_in_those_filled_states_eV": 0.195, "is_clearly_below_other_sorts_of_order": false, "best_other_order_less_best_altermagnet_meV_per_magnetic_atom": 0.0}, "ground_state": {"method": "r²SCAN+U", "program": "dft", "energy_above_hull_meV_per_atom": 0, "magnetic_order": "antiferromagnetic"}, "notes_on_the_results": {"notes": ["In the calculated order, spins are parallel out to 4.83 Å, and opposed in all of the Cu–Cu pairs at 5.81 Å and in all at 6.05 Å. The real crystal's pattern can be another.", "It is an altermagnet, of d-wave type. No translation or inversion takes one spin's atoms to the other's, but a twofold screw rotation does. So the two spins' bands are split, with a sign that changes across two surfaces through Γ. Of the orders that were searched, the best that isn't an altermagnet lies within 0.5 meV per Cu of it, which is too close to rank. That compares the best order of each sort on the structure and k-points of the search's rougher runs, and so leaves out what each gains by relaxing. An order that alternates from cell to cell is no altermagnet. For each of the 7 distinct ways to double the cell, the one that is most like this order was also run, with no atom moved from this order's own relaxed structure. The lowest of those, which alternates across the (100) planes, lies within 0.5 meV per Cu of it, which is too close to rank. The energy that is given for the best other order counts the lowest of the doubled cells too.", "The splittings leave out spin–orbit coupling, and are between each band and the same band of the other spin at its k-point. The largest splitting found in the top 1 eV of the filled states is 0.19 eV, between −1.17 and −0.98 eV from the valence top, at a point near k = (0.17, 0.25, 0.17). Bands are paired in order of energy, which understates a splitting where they cross. Here k is in the reciprocal axes of the conventional cell."]}, "run_times": {"this_property": ["r²SCAN+U single point, 8 runs (spin-polarised): from 23 s (24 atoms, 96 k-points) to 67 s (48 atoms, 48 k-points) on 16 vCPUs (AMD EPYC), summing to 5.1 min."]}}